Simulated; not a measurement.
{"material": "amorphous Ti₅₃Si₄₇ oxide", "family": "optical oxide films and glasses", "design": {"base": "Ti", "second": "Si", "second_percent": 47, "third": null, "third_percent": 0, "fourth": null, "fourth_percent": 0}, "nominal_atomic_percent": {"O": 66.67, "Si": 15.67, "Ti": 17.67}, "method": "One cell of this glass, which learned potentials quenched from the melt and DFT then relaxed. One cell's values scatter about the glass's. Springs kept the hot anions from pairing. So fast a quench leaves more disorder than a real glass has, and the composition may really crystallise or unmix. VASP then calculated the cells in r²SCAN+rVV10 at one k-point, without spin. A cell counts as relaxed if no force is over 0.15 eV/Å. A learned potential proposes how the ions follow a strain or a field, and directions in which it slides are pinned. That can leave one cell's modulus a fifth too high. The moduli are Voigt's averages, an upper bound. Neighbours are counted within 1.32 times the cation's usual distance to its three nearest anions, and their means are over the cations. The mean bond length averages each kind of bond's median. The formation energy is from the elements' crystals and molecules, whose runs had their own cutoff and k-meshes, with no correction. The electrons' responses are plain r²SCAN's. The spectrum is of independent electrons on a finer mesh, with the empty bands raised by HSE06's shift. Tauc's line is fitted where α is 30,000 to 200,000 per cm, and no gap is given where it ends well below the cells' lowest transitions. The index is at 633 nm, from ε∞ in a finite field, with that spectrum's dispersion.", "check_against_measurements": {"summary": "Against measurements on dense films and bulk glasses of oxides and oxynitrides, this method's mean error, and its root-mean-square error in a change, were: density 1% low and 5% (45 cases); Young's modulus 18% low and 21% (29 cases); index 1% high and 3% (34 cases); dielectric constant κ 3% low and 37% (76 cases); Tauc gap 13% low and 23% (31 cases, and 1 with no value). Over amorphous materials of all sorts, they were 1% high and 2% for 50 bond lengths, and 1% high and 13% for 53 coordination numbers. No formation energy or thermal conductivity was compared.", "properties": {"density": {"bar": "met", "least_change_taken_as_resolved": "12%"}, "Young's modulus": {"bar": "missed, with an error in a change of 21% (23% among films), against a bar of 11% and 64% for predicting no change", "least_change_taken_as_resolved": "26%"}, "refractive index": {"bar": "missed, with an error in a change of 4.1% among films, against a bar of 3.5% and 19% for predicting no change", "least_change_taken_as_resolved": "7%"}, "dielectric constant κ": {"bar": "missed, with an error in a change of 37% (45% among films), against a bar of 15% and 90% for predicting no change", "least_change_taken_as_resolved": "57%"}, "Tauc gap": {"bar": "missed, with an error in a change of 23%, against a bar of 9% and 39% for predicting no change", "least_change_taken_as_resolved": "26%"}, "mean bond length": {"bar": "missed, with an error in a change of 2.7% among films, against a bar of 2% and 22% for predicting no change", "least_change_taken_as_resolved": "4%"}, "mean coordination number": {"bar": "missed, with an error in a change of 13% (15% among films), against a bar of 10% and 69% for predicting no change", "least_change_taken_as_resolved": "17%"}}}, "atoms_in_the_cell": {"O": 68, "Si": 16, "Ti": 18}, "density_g_per_cm3": 3.002, "youngs_modulus_gpa": 93.972, "mean_coordination": 4.706, "mean_bond_length_angstrom": 1.8, "formation_energy_ev_per_atom": -3.104, "static_dielectric_constant": 10.368, "refractive_index": 1.9, "tauc_gap_ev": 4.478, "bulk_modulus_gpa": 70.177, "shear_modulus_gpa": 36.799, "electronic_dielectric_constant": 3.464, "hse06_gap_between_levels_at_gamma_ev": 4.403, "failures": [], "structure_from_the_learned_potential": {"cubic_cell_side_angstrom": 10.967, "positions_angstrom": {"O": [[8.012, 7.557, 10.858], [4.771, 7.816, 9.037], [9.917, 5.838, 5.712], [5.06, 3.086, 1.637], [7.987, 1.418, 8.22], [2.398, 9.64, 0.902], [2.251, 1.696, 6.077], [8.456, 0.171, 3.798], [2.632, 6.192, 9.088], [6.232, 5.57, 10.289], [0.453, 9.832, 2.665], [0.976, 0.929, 0.678], [9.649, 9.662, 8.355], [6.606, 1.499, 5.645], [1.219, 7.228, 0.071], [2.386, 6.883, 6.154], [7.222, 9.222, 8.703], [9.072, 6.28, 3.227], [8.237, 6.009, 8.744], [10.494, 1.831, 6.583], [8.606, 5.26, 0.459], [0.403, 8.473, 6.244], [0.685, 4.816, 10.238], [3.281, 3.865, 4.813], [0.644, 0.207, 4.794], [4.37, 5.511, 2.664], [7.031, 7.278, 4.745], [2.237, 8.63, 8.237], [0.131, 9.727, 10.483], [9.954, 8.283, 1.597], [4.791, 5.656, 7.894], [4.695, 10.615, 8.807], [7.637, 9.113, 2.184], [0.739, 10.89, 7.488], [4.48, 8.481, 6.58], [7.77, 2.962, 1.699], [10.23, 3.21, 0.794], [5.847, 4.102, 6.0], [2.274, 9.125, 4.507], [5.851, 10.017, 4.269], [8.155, 3.197, 10.076], [8.684, 10.601, 6.498], [0.107, 6.964, 8.654], [1.175, 4.011, 6.454], [3.932, 4.247, 10.285], [10.782, 3.894, 4.188], [6.116, 3.295, 8.399], [9.96, 4.384, 7.756], [0.886, 6.95, 4.017], [2.549, 0.365, 2.852], [8.767, 7.765, 6.85], [4.963, 8.226, 2.928], [3.503, 1.117, 0.38], [9.376, 8.784, 4.25], [0.35, 5.341, 1.842], [8.441, 3.432, 5.571], [10.185, 1.066, 9.651], [6.632, 6.577, 1.946], [4.299, 6.949, 0.575], [6.753, 9.293, 6.378], [3.688, 3.361, 7.342], [6.201, 0.869, 2.367], [6.307, 3.311, 3.79], [4.695, 6.436, 5.03], [1.953, 3.429, 1.178], [5.341, 9.874, 0.66], [9.503, 0.094, 1.176], [6.23, 1.462, 10.268]], "Si": [[1.499, 7.836, 5.195], [2.331, 0.241, 1.221], [8.254, 9.228, 7.414], [8.687, 3.618, 0.556], [2.564, 3.294, 6.17], [7.748, 6.093, 10.248], [6.374, 2.476, 2.336], [10.609, 0.267, 0.014], [5.042, 6.846, 2.008], [0.572, 4.176, 0.764], [1.159, 6.279, 9.739], [1.55, 10.37, 3.735], [7.117, 2.339, 9.213], [0.855, 0.928, 6.212], [6.944, 3.043, 5.318], [5.09, 4.135, 7.495]], "Ti": [[9.411, 9.954, 2.695], [5.515, 8.185, 4.962], [6.035, 9.957, 2.375], [8.289, 7.324, 1.671], [5.524, 9.155, 8.064], [7.333, 10.877, 5.178], [10.765, 5.542, 3.532], [3.619, 3.125, 0.579], [0.721, 8.711, 0.904], [4.976, 0.194, 10.47], [8.826, 7.284, 4.925], [9.68, 6.107, 7.653], [9.631, 0.664, 7.965], [0.523, 9.05, 7.935], [10.294, 3.805, 6.006], [4.702, 4.853, 4.312], [4.549, 6.083, 9.963], [3.359, 7.277, 7.62]]}}, "structure_relaxed_by_dft": {"cubic_cell_side_angstrom": 10.989, "positions_angstrom": {"O": [[8.012, 7.59, 10.901], [4.775, 7.824, 9.066], [9.938, 5.842, 5.741], [5.059, 3.118, 1.632], [7.984, 1.407, 8.232], [2.39, 9.647, 0.868], [2.239, 1.72, 6.102], [8.424, 0.135, 3.798], [2.646, 6.217, 9.096], [6.237, 5.603, 10.306], [0.449, 9.847, 2.65], [0.972, 0.906, 0.652], [9.661, 9.687, 8.362], [6.612, 1.515, 5.666], [1.223, 7.224, 0.07], [2.43, 6.888, 6.117], [7.233, 9.218, 8.718], [9.097, 6.285, 3.245], [8.244, 6.069, 8.76], [10.512, 1.84, 6.59], [8.619, 5.285, 0.448], [0.404, 8.453, 6.257], [0.697, 4.818, 10.243], [3.289, 3.908, 4.863], [0.655, 0.212, 4.791], [4.353, 5.549, 2.709], [7.111, 7.397, 4.697], [2.24, 8.607, 8.206], [0.115, 9.714, 10.509], [9.961, 8.294, 1.608], [4.795, 5.67, 7.903], [4.713, 10.629, 8.854], [7.66, 9.111, 2.226], [0.731, 10.893, 7.476], [4.492, 8.51, 6.61], [7.768, 3.006, 1.69], [10.242, 3.217, 0.777], [5.861, 4.103, 6.028], [2.265, 9.131, 4.492], [5.839, 10.058, 4.296], [8.174, 3.211, 10.08], [8.697, 10.619, 6.5], [0.107, 6.961, 8.667], [1.166, 4.038, 6.497], [3.94, 4.266, 10.3], [10.81, 3.894, 4.21], [6.123, 3.31, 8.437], [9.948, 4.388, 7.79], [0.861, 6.956, 4.024], [2.551, 0.348, 2.833], [8.787, 7.79, 6.846], [4.984, 8.251, 2.965], [3.517, 1.105, 0.375], [9.476, 8.817, 4.26], [0.344, 5.338, 1.83], [8.453, 3.456, 5.579], [10.205, 1.041, 9.655], [6.638, 6.579, 1.967], [4.294, 6.969, 0.604], [6.755, 9.322, 6.4], [3.69, 3.373, 7.379], [6.225, 0.902, 2.382], [6.318, 3.332, 3.8], [4.802, 6.444, 5.087], [1.951, 3.41, 1.157], [5.403, 9.891, 0.691], [9.507, 0.076, 1.169], [6.247, 1.471, 10.305]], "Si": [[1.502, 7.842, 5.193], [2.335, 0.23, 1.199], [8.268, 9.242, 7.424], [8.699, 3.638, 0.54], [2.56, 3.318, 6.209], [7.753, 6.13, 10.268], [6.377, 2.51, 2.335], [10.617, 0.241, 0.003], [5.048, 6.871, 2.039], [0.573, 4.172, 0.747], [1.168, 6.286, 9.749], [1.546, 10.383, 3.724], [7.131, 2.339, 9.234], [0.851, 0.93, 6.217], [6.954, 3.058, 5.328], [5.101, 4.141, 7.522]], "Ti": [[9.428, 9.962, 2.698], [5.557, 8.218, 4.983], [6.079, 10.001, 2.41], [8.305, 7.325, 1.688], [5.526, 9.166, 8.103], [7.327, 10.907, 5.2], [10.784, 5.536, 3.523], [3.624, 3.126, 0.558], [0.721, 8.704, 0.907], [5.009, 0.183, 10.517], [8.895, 7.325, 4.938], [9.691, 6.112, 7.673], [9.638, 0.658, 7.967], [0.541, 9.053, 7.947], [10.311, 3.821, 6.023], [4.72, 4.871, 4.338], [4.545, 6.116, 10.009], [3.407, 7.243, 7.59]]}}, "run_times": ["melt and quench on the learned potential PET-MAD-S 1.6 (with VASP's single points, to correct its pressure), 6 runs (102 atoms): 5,909 to 7,497 s each on 4 vCPUs (AMD EPYC).", "r²SCAN+rVV10 relaxation in VASP, 6 runs (102 atoms): 333 to 2,712 s each on 16 vCPUs (AMD EPYC, Intel Xeon).", "r²SCAN response to a field in VASP, 4 runs (102 atoms): 1,296 to 2,473 s each on 16 vCPUs (AMD EPYC, Intel Xeon).", "r²SCAN response to a field in VASP (again, by damped steps, as the Born charges had missed their sum rule) (102 atoms): 3,188 s on 16 vCPUs (AMD EPYC).", "r²SCAN+rVV10 force constants in VASP, 4 runs (102 atoms): 652 to 913 s each on 16 vCPUs (AMD EPYC, Intel Xeon).", "r²SCAN+rVV10 elastic constants in VASP, 6 runs (102 atoms): 857 to 2,068 s each on 16 vCPUs (AMD EPYC, Intel Xeon).", "HSE06 levels in VASP, 4 runs (102 atoms): 180 to 314 s each on 16 vCPUs (AMD EPYC, Intel Xeon).", "r²SCAN optical spectrum in VASP, 4 runs (102 atoms): 547 to 611 s each on 16 vCPUs (AMD EPYC, Intel Xeon)."]}